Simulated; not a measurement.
{"formula": "Fr2MnBr6", "space_group": "Fm-3m", "property": "altermagnetism and spin splitting", "method": {"name": "r²SCAN+U+rVV10 (U = 1.7 eV on Mn)", "program": "dft", "known_error": "Its classing of a given order agreed with a second analysis for all 137 antiferromagnets in our tests, so it is as sure as the calculated order and structure."}, "notes": ["In the calculated order, spins are opposed in half of the Mn–Mn pairs at 7.57 Å and in all at 10.70 Å. The real crystal's pattern can be another.", "The values leave out spin–orbit coupling.", "The remaining notes are on the crystal's structure and ground state.", "Nearly all the compounds of Fr from which the hull is built are copies of like elements' compounds, so a missing competing phase is likelier than usual.", "In our tests on five chlorides and bromides, the gap in r²SCAN with a U was up to 1.5 eV too narrow.", "r²SCAN+U+rVV10 can choose the wrong magnetic order, or give one to a crystal that really has none."], "values": {"is_altermagnet": false, "largest_spin_moment_within_a_sphere_μB": 3.57}, "structure": {"cell": {"a": 10.704}, "sites": [["Fr", "8c", 0.25, 0.25, 0.25], ["Mn", "4a", 0, 0, 0], ["Br", "24e", 0.2326, 0, 0]], "relaxed_in": "r²SCAN+U+rVV10 (U = 1.7 eV on Mn)", "starting_structure": "a guess, made by putting other elements into another crystal's structure, with its cell estimated from like compounds, by learned potentials and a fit to DFT's volumes"}, "ground_state": {"method": "r²SCAN+U+rVV10", "program": "dft", "energy_above_hull_meV_per_atom": 34, "magnetic_order": "antiferromagnetic"}, "notes_on_the_results": {"notes": ["It isn't an altermagnet, since a translation takes one spin's atoms to the other's, which makes the two spins' bands the same at every k-point. None of the orders that were searched is one."]}}